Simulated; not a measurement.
{"formula": "Na3CoSc3O8", "space_group": "R-3m", "property": "orbital make-up of the electronic states", "method": {"name": "r²SCAN+U (U = 2.3 eV on Co), with Löwdin's projections of the states", "program": "our DFT code", "known_error": "In our tests on eleven compounds of Cr to Ni, VASP's U, which acts on other orbitals than our DFT code's, gave the d states 1 to 9 points more of the valence edge, in one made the lowest empty state another band's, and moved the d states' centre up by up to 0.4 eV and the anion's p down by up to 0.6 in the five where those were compared, while another choice of orbitals often changes a share by 10 to 60% of itself."}, "notes": ["Our DFT code projects the states on free atoms' orbitals, made orthogonal by Löwdin's method, and our own script averages over energy, so counts and shares are approximate.", "A shell's centre is the mean energy of the middle 80% of its filled states, over all its element's atoms, and its marks are the means around their 10% and 90% points. Its count includes its share of the bonds, so a formally empty shell has one too.", "What a shell has below the lowest energy that is counted, as in the 2s bands of N, O and F, is left out, so its count can be short.", "Energies are from the valence-band top, and states are counted down to −12 eV. A shell may have gaps between its marks, so its centre is a mean and needn't be a level. Weight in a distant band can pull a mark far out, and the centre too.", "The U lowers the filled states of the shell that it acts on and raises the empty ones, so these figures depend on its size.", "The shares of the highest filled and the lowest empty state are means over any states that are degenerate with them. Those within 0.3 eV can differ, since a flatter band nearby can outweigh that state.", "The rest of the states lies in shells that aren't named, such as most elements' outer s, or in no orbital, as between the atoms. Most metals' empty p shells aren't projected on, so their neighbours' counts and shares take in part of that weight.", "The d shell of Sc is wide enough to take in part of the neighbours' states, so its weight in the filled states can be too high.", "The remaining notes are on the crystal's structure and ground state.", "In our tests on oxides, the gap in r²SCAN with a U missed measured ones by 0.5 eV on average, and was about as often too wide as too narrow.", "r²SCAN+U can choose the wrong magnetic order, or give one to a crystal that really has none."], "caution": "The crystal's structure or ground state is in some doubt; see the notes after the results.", "structure": {"cell": {"a": 6.167, "c": 16.206}, "sites": [["Na", "9d", 0.5, 0, 0.5], ["Co", "3a", 0, 0, 0], ["Sc", "9e", 0.5, 0, 0], ["O", "6c", 0, 0, 0.2661], ["O", "18h", 0.1531, 0.8469, 0.0639]], "relaxed_in": "r²SCAN+U (U = 2.3 eV on Co)", "starting_structure": "a calculated one from the Alexandria database"}, "values": {"filled_shells": {"Co 3d": {"electrons_per_atom": 6.9, "centre_eV": -3.22, "lower_mark_eV": -4.9, "upper_mark_eV": -0.5}, "Sc 3d": {"electrons_per_atom": 1.2, "centre_eV": -2.3, "lower_mark_eV": -3.7, "upper_mark_eV": -1.1}, "O 2p": {"electrons_per_atom": 5.0, "centre_eV": -1.83, "lower_mark_eV": -3.6, "upper_mark_eV": -0.4}}, "shares_within_0.3_eV_of_the_valence_band_top_percent": {"O 2p": 79, "Co 3d": 18, "Sc 3d": 1, "the rest": 2}, "shares_within_0.3_eV_of_the_conduction_band_bottom_percent": {"O 2p": 47, "Co 3d": 42, "Sc 3d": 5, "the rest": 6}, "shares_of_the_highest_filled_state_percent": {"O 2p": 69, "Co 3d": 29, "the rest": 2}, "shares_of_the_lowest_empty_state_percent": {"Co 3d": 44, "O 2p": 42, "Sc 3d": 6, "the rest": 8}}, "ground_state": {"method": "r²SCAN+U", "program": "our DFT code", "energy_above_hull_meV_per_atom": 52, "magnetic_order": "antiferromagnetic"}, "notes_on_the_results": {"notes": ["The remaining notes are on the crystal's structure and ground state.", "The electrons with a U may settle in several states, and this is the lowest that a search found in this cell."]}, "run_times": {"this_property": ["Our DFT code, r²SCAN+U single point with density of states (30 atoms, 48 k-points, 567-point k-mesh for the density of states, spin-polarised): 3.1 min on 16 vCPUs (Intel Xeon)."]}}